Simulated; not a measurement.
{"formula": "ScZr2Ga2", "space_group": "P4/mbm", "property": "magnetic moments under pressure", "method": {"name": "r²SCAN, from cells of slightly less and more volume with the shape and atoms relaxed, at 0 K", "program": "dft", "known_error": "In our tests of r²SCAN on three strongly magnetic metals, the net moment's fall with pressure was within 12% of the measured one in two of them, but three times too small in YFe₂, and in 29 crystals whose d ln m/d ln V was 1 or more, another meta-GGA found no magnetic order in half, and typically differed by a factor of two in the rest."}, "caution": "The crystal's structure or ground state is in some doubt; see the notes after the results.", "structure": {"cell": {"a": 7.249, "c": 3.811}, "sites": [["Sc", "2a", 0, 0, 0], ["Zr", "4h", 0.175, 0.675, 0.5], ["Ga", "4g", 0.3764, 0.8764, 0]], "relaxed_in": "r²SCAN", "starting_structure": "a calculated one from the Alexandria database"}, "values": {"log_moment_slope_with_log_volume": 1.83, "hydrostatic_bulk_modulus_GPa": 107}, "ground_state": {"method": "r²SCAN", "program": "dft", "energy_above_hull_meV_per_atom": 9, "magnetic_order": "ferromagnetic"}, "notes_on_the_results": {"notes": ["With 2% less and more volume (steps of 0.02 in ln V), and the shape and atoms relaxed, in the same magnetic order, the pressure changes by +2.21 and −2.05 GPa, which is a bulk modulus of 107 GPa. Each 1% of volume changes a by 0.32% and c by 0.36%.", "The integral of the spin density's size, which is 0.23 μB per atom, changes by −3.83% when squeezed and by +3.49% when stretched, so d ln m/d ln V is 1.83. The net moment changes by −0.039 and +0.035 μB per formula unit.", "The remaining notes are on the crystal's structure and ground state.", "DFT often gives a metal weak moments that the real one lacks, so this one's may not be real."]}, "run_times": {"this_property": ["r²SCAN relaxation in a fixed cell, 5 runs (10 atoms, 448 k-points, spin-polarised): from 17 s (1 step) to 27 s (3 steps) on 16 vCPUs (AMD EPYC), summing to 1.9 min."]}}